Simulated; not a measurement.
{"material": "amorphous SiO₂/largely crystalline HfO₂ with an oxide layer of 75% Ta and 25% Al", "family": "dipole layers between amorphous silica and largely crystalline hafnia", "design": {"dopant": "Al", "codopant": "Ta", "share": 75}, "added_cations_1e14_per_cm2": {"Al": 1.81, "Ta": 5.44}, "method": "Learned potentials made this structure. NEP89 quenched the two films, and PET-MAD relaxed them, and then, with every mass set to 25 u, melted the middle of the stack at 5000 K, held it at 3200 K for 4.5 ps, cooled it to 1400 K in 9 ps and then to 100 K, and relaxed it. r²SCAN in our DFT code at 500 eV (PAW, Γ point, dipole correction) then relaxed it for up to 12 steps, towards 0.12 eV/Å. Atoms tagged 0 stayed where the potentials put them, and those tagged 2 moved as one body. The undoped stacks' and crystalline oxides' values were calculated beforehand in our DFT code, with the same PAW files. A threshold shift is the vacuum step of a blank, which is the same stack with a layer of HfO₂, less this stack's.", "check_against_measurements": {"summary": "This method missed its check against measured shifts twice. At first, against the stack with no layer, only three of La, Al, Y, Mg and Sc had the right sign, where four were asked. The blank was brought in after that, and Ti, Ta, Sr and three lanthanides were tried, the last with Y standing in for them in the melt. Differences between layers were then 0.32 V off (root mean square), where 0.25 was allowed and predicting no change gives 0.44. Against the blank, ten of the 11 shifts were too negative, and two of the three measured as positive weren't reproduced. The most negative shift was about twice the largest reported for it, and for the four new elements with negative measured shifts, differences were no better than predicting none. So the check supports a large change's direction, and not its size. Most measured doses are unknown, and two values are inferred from abstracts. The other elements, and the gap, thickness and energy, are unchecked.", "properties": {"threshold shift": {"bar": "missed, with differences between layers 0.32 V off, where 0.25 was allowed and predicting no change gives 0.44, and two of three measured positive shifts not reproduced", "least_change_taken_as_resolved": "0.75 V"}}}, "limits": "There is no silicon channel, gate metal or fixed charge, and the layer was put at the interface by hand. The potentials have no explicit long-range electrostatics. PET-MAD's energies favour large dipoles more than r²SCAN's do, so it probably exaggerates differences between layers. The slab's free faces can set its gap. The melt's height is fixed by an assumed volume for each oxide, which the added thickness mostly repeats.", "zero_of_the_shifts": "The blank only adds HfO₂ to HfO₂, which should shift nothing, yet its vacuum step lies 0.26 ± 0.05 V from that of the stack with no layer, for an unknown cause. So the zero of these shifts is unsure by about that much, and those from the blank were mostly more negative than the measured ones.", "cells": 126, "threshold_shift_V": {"mean": 0.017, "standard_error": 0.079}, "added_thickness_angstrom": {"mean": 2.984, "standard_error": 0.022}, "slab_gap_r2SCAN_plus_HSE06_opening_eV": {"mean": 4.545, "standard_error": 0.078}, "energy_per_cation_from_crystalline_oxide_eV": {"mean": 0.261, "standard_error": 0.034}, "single_cells_shifts_V": [0.8, -2.83, -0.39, 1.08, 1.05, 1.14, 0.12, -1.09, -0.38, -0.84, -0.23, 0.42, 0.06, -0.05, -0.04, 0.16, -0.35, -0.38, -0.02, 0.03, -0.27, -0.92, -0.41, 0.12, 0.21, -0.66, -0.6, 0.02, -0.29, 1.52, 1.21, 0.26, 1.2, 1.91, -0.37, 0.7, -0.55, -1.14, -2.46, 0.43, 0.91, 0.03, 0.74, -0.02, 0.81, 0.41, -0.31, -0.14, 0.57, -0.05, -0.11, 0.01, -0.08, 1.61, 0.5, 0.04, 0.74, -0.58, 1.85, 0.48, 0.73, 0.33, -0.38, -0.28, 0.09, -0.52, -0.48, -0.22, 1.13, 1.52, 1.28, 0.06, -0.15, -1.53, -1.61, 0.05, -0.43, -1.45, -1.72, 0.21, -0.85, 0.24, -0.05, 0.97, -1.11, 1.06, -1.05, -0.87, 0.69, -2.21, 0.13, 1.11, 0.77, -0.34, -0.92, -0.53, 2.16, -2.63, -0.44, -0.74, 0.95, -1.08, 1.24, 0.23, -0.15, 0.35, 0.51, 0.39, 0.31, -0.05, -0.08, 0.38, 0.94, -0.34, -0.31, -0.03, 1.24, -0.54, -0.03, -0.58, 0.16, -0.57, 0.59, 0.48, -0.42, 0.95], "report": "Means over 126 cells, each ± its standard error. Of its oxygens, 29% also bind Si and 49% Hf. Its depths have a standard deviation of 2.1 Å.\nTa: effective coordination number 4.8, with Ta–O bonds of 1.93 Å. Of its oxygens, 24% also bind Si and 55% Hf. Its depths have a standard deviation of 1.7 Å.\nAgainst the stack with no layer, Si–O–Si bridges change by −0.8 ± 0.2 a cell, and oxygens on just one Si by +1.6 ± 0.3. Against the blank, whose HfO₂ itself opens about two bridges, they change by +1.2 ± 0.2 and −2.5 ± 0.3.\nCells with an O–O bond: 1.\nThickness added to the stack with no layer: +2.98 ± 0.02 Å. The melt was held 2.88 Å taller, by an assumed 39.6 Å³ for each added cation with its oxygen, so this thickness mostly repeats an input.\nGap of the whole slab: 4.55 ± 0.08 eV, against 5.09 in the blank. It is r²SCAN's mean of 3.51 eV, plus the 1.04 eV that HSE06 adds in 4 of the cells.\nIn r²SCAN the highest filled state lies 95% on O, with 34% in the two unmelted outer layers. In r²SCAN the lowest empty state lies 49% on Ta, 36% on O, 12% on Hf, with 10% in the two unmelted outer layers. A state's shares are as our DFT code divides it among the atoms, and another division would give other shares.\nEnergy to take in a cation from Al₂O₃ (space group 167, relaxed in r²SCAN in VASP) and Ta₂O₅ (space group 15, relaxed in r²SCAN in VASP): +0.26 ± 0.03 eV. It includes what the fast quench leaves in the glass.\nr²SCAN's root mean square force on the melted atoms was 0.19 eV/Å before it relaxed them. The largest force left in a cell has a median of 0.10 eV/Å, and is at most 2.00.", "run_times": ["melt and quench of 2 cells with the learned potential PET-MAD, 64 runs (170 atoms): 2,696 to 5,265 s each on 4 vCPUs (AMD EPYC, Intel Xeon).", "r²SCAN relaxation in our DFT code, 128 runs (170 atoms): 122 to 1,030 s each on 16 vCPUs (AMD EPYC, Intel Xeon).", "HSE06 single point in our DFT code, 4 runs (170 atoms): 577 to 1,175 s each on 16 vCPUs (Intel Xeon)."]}